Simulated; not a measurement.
{"formula": "GaSi2Te6", "space_group": "C2/c", "property": "electric field gradients and quadrupole couplings", "method": {"name": "r²SCAN+rVV10", "program": "dft", "known_error": "In our tests on 74 crystals, 83 quadrupole couplings of various elements lay typically 10% from the measured ones, and within 25% four times in five, though small ones can be far off."}, "notes": ["The gradients are for atoms at rest. Vzz is the tensor's principal value of largest size. A coupling is the size of eQVzz/h, for the isotope's tabulated quadrupole moment Q (Stone, IAEA, INDC(NDS)-0833, 2021). A site's number counts its element's sites in the structure's order.", "Spin–orbit coupling is left out, which can move the gradients at and beside Te. In our tests it moved some heavy elements' by next to nothing, and Bi's in Bi₂Se₃ by over half."], "caution": "Some of these results are doubtful; see the notes after them.", "values": {"sites": {"Ga": {"Vzz_1e21_V_per_m2": -3.34, "asymmetry": 0.17, "Vzz_axis": "at 26° to its shortest bond (to Te)", "isotope": "69Ga", "quadrupole_coupling_size_MHz": 13.8, "highest_NQR_line_MHz": 6.93}, "Si": {"Vzz_1e21_V_per_m2": 0.86, "asymmetry": 0.66}, "Te1": {"Vzz_1e21_V_per_m2": 30.5, "asymmetry": 0.97}, "Te2": {"Vzz_1e21_V_per_m2": -41.5, "asymmetry": 0.88}, "Te3": {"Vzz_1e21_V_per_m2": -52.6, "asymmetry": 0.58}}}, "structure": {"cell": {"a": 13.672, "b": 14.539, "c": 6.529, "beta": 115.57}, "sites": [["Ga", "4e", 0, 0.1977, 0.25], ["Si", "8f", 0.2075, 0.4212, 0.3312], ["Te", "8f", 0.0976, 0.0867, 0.607], ["Te", "8f", 0.1346, 0.2746, 0.1154], ["Te", "8f", 0.1423, 0.4256, 0.6364]], "relaxed_in": "r²SCAN+rVV10", "starting_structure": "a calculated one from the Alexandria database"}, "ground_state": {"method": "r²SCAN+rVV10", "program": "dft", "energy_above_hull_meV_per_atom": 97, "magnetic_order": "none"}, "notes_on_the_results": {"notes": ["By Löwdin's projections, Ga's p orbital along the axis of Vzz holds 0.67 electrons, and the two across it 0.63 each on average. These counts move charge from anions to cations, so they compare only between sites with like neighbours, and to about 0.03 electron. In our tests an imbalance of under 0.2 electron followed the gradient poorly.", "At Si, Te1, Te2 and Te3, a coarser mesh of k-points may change the gradient by up to a quarter, or by 0.04 × 10²¹ V/m² where it is small.", "Where the asymmetry is near 1, Vzz's sign and axis say little."]}, "run_times": {"this_property": ["r²SCAN+rVV10 single point with electric field gradients, 2 runs (18 atoms): 31 s (160 k-points) and 44 s (360 k-points) on 16 vCPUs (AMD EPYC).", "r²SCAN+rVV10 single point (18 atoms, 160 k-points): 35 s on 16 vCPUs (AMD EPYC).", "Together these used 29 vCPU-minutes."]}}